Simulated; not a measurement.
{"formula": "KLaZnS3", "space_group": "Pnma", "property": "effective masses", "method": {"name": "r²SCAN without spin–orbit coupling or phonons, as the bare bands' conductivity masses, averaged over each edge's carriers at 300 K", "program": "The DFT code and BoltzTraP2 26.3.1", "known_error": "In our tests against HSE06 with spin–orbit coupling, r²SCAN's mean masses were 8% off for the electrons of 12 semiconductors and 13% off for the holes of nine, which were mostly too light."}, "notes": ["A carrier's mass is the harmonic mean over directions.", "The distance to the next band is the least at one k-point, among the states within 0.1 eV of the edge.", "The remaining notes are on the crystal's structure and ground state.", "The gap in r²SCAN is typically 20 to 30% too narrow, by our tests."], "structure": {"cell": {"a": 11.416, "b": 4.207, "c": 12.152}, "sites": [["K", "4c", 0.1655, 0.25, 0.0076], ["La", "4c", 0.0199, 0.25, 0.6733], ["Zn", "4c", 0.2465, 0.25, 0.2955], ["S", "4c", 0.1127, 0.25, 0.4403], ["S", "4c", 0.2855, 0.25, 0.7026], ["S", "4c", 0.4435, 0.25, 0.333]], "relaxed_in": "r²SCAN", "starting_structure": "a calculated one from the Open Quantum Materials Database"}, "values": {"electron_mass_mₑ": 1.5, "electron_masses_by_direction_mₑ": {"along b": 0.72, "along a": 2.8, "along c": 4.8}, "electron_density_of_states_mass_mₑ": 2.3, "effective_density_of_conduction_states_at_300_K_per_cm3": 8.5e+19, "conduction_bottom_at": "Γ", "distance_to_the_next_conduction_band_eV": 0.0, "hole_mass_mₑ": 1.5, "hole_masses_by_direction_mₑ": {"along a": 0.83, "along b": 1.3, "along c": 41}, "hole_density_of_states_mass_mₑ": 2.4, "effective_density_of_valence_states_at_300_K_per_cm3": 9.5e+19, "valence_top_at": "Γ", "distance_to_the_next_valence_band_eV": 0.0}, "ground_state": {"method": "r²SCAN", "program": "dft", "energy_above_hull_meV_per_atom": 16, "magnetic_order": "none"}, "run_times": {"this_property": ["r²SCAN single point with band energies, 6 runs (24 atoms, 20 k-points): from 14 s (bands at 19 k-points) to 86 s (bands at 320 k-points) on 16 vCPUs, summing to 4.7 min.", "BoltzTraP2, band interpolation and Boltzmann transport (24 atoms, 11 bands, 370 irreducible k-points): 6 s on 4 vCPUs (AMD EPYC).", "Together these used 76 vCPU-minutes."]}}